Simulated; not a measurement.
{"formula": "Cs3LuSb2O6", "space_group": "P-3m1", "property": "relaxed structure and formation energy", "method": {"name": "r²SCAN", "program": "dft", "known_error": "On oxides and halides in our tests, it missed measured formation enthalpies by 0.07 eV per atom and volumes by 1% on average. Its competing phases and elements may have used any of our builds. Put on one zero, their energies agreed within 0.13 meV per atom in nine of ten, but about one magnetic run in fifty ended in another state."}, "notes": ["A learned potential took the relaxation's first steps, and DFT finished it. No distortion of lower symmetry was looked for, except any that an order of spins or orbitals brings, so the crystal may be unstable against one.", "The values with spin–orbit coupling rest on a further run, with no atom moved. All the others leave it out.", "The hull is built from a list of measured and predicted phases of these elements, in the same method. Most of those were relaxed by a learned potential and then loosely by DFT, which in a few left the potential's cell as it was.", "A label such as Cs1 counts that element's sites, in the structure's order.", "The formation energy is relative to bcc Cs, hcp Lu (ferromagnetic in r²SCAN, unlike the real metal; the moments lower that metal by about 25 meV per Lu atom), rhombohedral Sb and O₂ molecules.", "Our list of phases has no other structure of this formula, so none was compared.", "The gap in r²SCAN is typically 20 to 30% too narrow, by our tests."], "structure": {"cell": {"a": 6.206, "c": 7.861}, "sites": [["Cs", "1a", 0, 0, 0], ["Cs", "2d", "1/3", "2/3", 0.3211], ["Lu", "1b", 0, 0, 0.5], ["Sb", "2d", "1/3", "2/3", 0.7747], ["O", "6i", 0.172, 0.828, 0.663]], "relaxed_in": "r²SCAN", "before_relaxation": {"source": "a guess, made by putting other elements into another crystal's structure, and relaxing or resizing it with learned potentials", "space_group": "P-3m1", "cell": {"a": 6.185, "c": 7.834}, "sites": [["Cs", "1a", 0, 0, 0], ["Cs", "2d", "1/3", "2/3", 0.32], ["Lu", "1b", 0, 0, 0.5], ["Sb", "2d", "1/3", "2/3", 0.778], ["O", "6i", 0.1711, 0.8289, 0.6646]]}}, "values": {"formation_energy_eV_per_atom": -2.108, "energy_above_hull_meV_per_atom": 0, "cohesive_energy_eV_per_atom": 4.48, "band_gap_eV": 2.99, "gap_is_direct": false, "least_direct_gap_eV": 3.12, "density_g_per_cm3": 5.78, "volume_Å3_per_atom": 21.85, "magnetic_order": "none", "formation_energy_with_spin_orbit_eV_per_atom": -2.102, "band_gap_with_spin_orbit_eV": 2.91, "least_direct_gap_with_spin_orbit_eV": 3.05, "dimensions_of_bonding": 3, "is_polar": false, "nearest_neighbours_Å": {"Sb–O": 1.94, "Lu–O": 2.25, "Cs–O": 3.11}, "neighbours": {"Cs1": "6 O at 3.23 Å", "Cs2": "9 O (6 at 3.11 and 3 at 3.20 Å)", "Lu": "6 O at 2.25 Å [LuO₆ octahedron]", "Sb": "3 O at 1.94 Å [SbO₃ trigonal pyramid]", "O": "1 Sb at 1.94 Å, 1 Lu at 2.25 Å and 4 Cs (2 at 3.11, 1 at 3.20 and 1 at 3.23 Å)"}, "shortest_distances_of_other_pairs_Å": {"Cs–Sb": 3.57, "Cs–Lu": 3.85}, "lowest_mixture_of_other_formulas": [{"formula": "Cs4Sb2O5", "space_group": "Pnma", "share_of_atoms": 0.458, "formation_energy_eV_per_atom": -1.652, "structure_is_by_analogy": true}, {"formula": "CsSbO2", "space_group": "C2/c", "share_of_atoms": 0.333, "formation_energy_eV_per_atom": -1.635, "structure_is_from": "the Materials Project"}, {"formula": "Lu2O3", "space_group": "Ia-3", "share_of_atoms": 0.208, "formation_energy_eV_per_atom": -3.86, "structure_is_from": "the Materials Project"}], "energy_above_that_mixture_meV_per_atom": -1}, "notes_on_the_results": {"notes": ["Through its 6 O, Lu shares corners with 6 Sb. Through its 3 O, Sb shares corners with 3 Lu. That count leaves out Cs.", "The relaxed crystal is itself among the listed phases, one built by analogy with a form of Cs₃NdSb₂O₆.", "No moments survive from a start with parallel spins.", "The band gap is indirect, from Γ to A. The least direct gap lies at Γ."]}, "run_times": {"relaxation_and_ground_state": ["The learned potential PET-MAD, first guess at the structure, which DFT may not use (12 atoms): 11 s on 4 vCPUs (AMD EPYC).", "r²SCAN single point, 3 runs (12 atoms): from 7 s (36 k-points) to 18 s (144 k-points) on 4 vCPUs (Intel Xeon), summing to 41 s.", "r²SCAN relaxation (12 atoms, 36 k-points, 5 steps): 19 s on 4 vCPUs (Intel Xeon).", "r²SCAN single point with band energies, 2 runs (12 atoms, 36 k-points): 11 s (bands at 7 k-points) and 12 s (bands at 38 k-points) on 4 vCPUs (Intel Xeon).", "r²SCAN+SOC single point with band energies (12 atoms, 36 k-points, bands at 9 k-points): 11 s on 16 vCPUs (Intel Xeon).", "Together these used 9.2 vCPU-minutes."]}}